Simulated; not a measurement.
{"material": "PtGe₂ on AlN(0001)", "family": "contacts to nitride semiconductors", "design": {"semiconductor": "AlN", "face": "(0001)", "contact": "PtGe2"}, "name": "PtGe₂ on AlN(0001)", "semiconductor": "AlN", "semiconductor_face": "(0001)", "contact": "PtGe2", "contact_structure": "CaCl₂ type", "contact_space_group": "Pnnm", "spin": "none, so any magnetic order is left out", "terminating_element": null, "segregated_element": null, "method": "Periodic cells of alternating semiconductor and contact, each with two interfaces and its own orientation of the contact, which takes the strain. The learned potential PET-MAD chose each cell's endings and arrangement. Our DFT code then relaxed all but the semiconductor's middle in r²SCAN (PAW, 480 eV). A barrier joins r²SCAN's Fermi level to the bulk's HSE06 band edges through the electrostatic potential in that middle, with spin–orbit coupling in the valence edge. It is the named face's, and the interface energy is the mean of that face's and the opposite one's. The interface energy is against the bulk semiconductor and the strained contact, whose strain energy is the learned potential's, at the chemical potentials given, which are in the middle of any range that is left free, and against the pure element for any added atoms. That with no reservoir has each cell at the potentials that favour it least, of those that the two crystals allow. A relaxation has settled once its forces are under 0.12 eV/Å and the next step promises under 0.03 eV, or once they are under 0.35 eV/Å and two steps have gained under 0.03 eV.", "check_against_measurements": {"summary": "This method failed its comparison with measurements on such contacts. Against published electron barriers of 13 contacts on GaN and AlN, it was 1.16 eV off (root mean square), though studies of n-type and p-type layers differ by more than that among themselves. Within one study, the difference between two contacts was 1.00 eV off, which is worse than the 0.42 eV of predicting none. AlGaN₂, BN, most compounds and interface energies are unchecked. That comparison came before the search was made to favour stoichiometric faces, and a rerun of most of its cases was still worse than predicting none. The calculated gaps of GaN and AlN are 3.15 and 5.61 eV, against a measured 3.43 (Liu et al., MRS Proceedings) and 6.02 (Physical Review B 82, 075208, 2010). So these values are this method's, and aren't known to be a real contact's.", "properties": {}}, "notes": ["on this polar face the barrier is rough, as the potential's slope in the semiconductor's middle is followed in a straight line to the face", "every interface is clean and at 0 K; the search lets the outer 3 to 4 Å of each crystal mix, which for a reactive metal can take up most or all of the contact, as that may be only 11 Å thick", "the search is short and can miss the lowest arrangement, and the barriers have no image lowering or band bending", "the k-mesh is shifted to leave out the zone's centre, so states at a band's very edge aren't sampled; a negative barrier means that the Fermi level lies in the band, and its size is rough", "VASP supplied the band edges' small steps from the k-mesh to the true extrema, and the spin–orbit shift", "in choosing the cells, any more or less N than a stoichiometric face has was priced at whichever end of the semiconductor's range of chemical potentials favours it least", "the search could add or remove outer atoms, so the element that meets the contact needn't be the one that usually ends this face"], "electron_barrier_eV": 2.77, "hole_barrier_eV": 2.84, "hse06_band_gap_eV": 5.61, "interface_energy_J_per_m2": 1.64, "interface_energy_with_no_reservoir_J_per_m2": 1.78, "values_are": "means over the cells", "cells_without_a_result": 0, "barrier_standard_error_eV": 0.19, "barrier_standard_error_is": "from the 0.27 eV by which such a contact's cells usually scatter", "chemical_potentials_against_the_elements_eV": {"Al": -1.63, "N": -1.63, "Pt": -0.49, "Ge": -0.24}, "cells": [{"contact_face": "(001)", "contact_strains_percent": [-0.1, -6.6], "area_angstrom2": 33.4, "formula": "Al36Ge14N36Pt9", "electron_barrier_eV": 2.85, "hole_barrier_eV": 2.76, "interface_energy_J_per_m2": 1.68, "rough_electron_barrier_at_the_opposite_face_eV": 3.23, "k_mesh": [6, 4, 1], "largest_force_eV_per_angstrom": 0.11, "relaxation_settled": true, "thickest_mixed_layer_angstrom": 0.0, "contact_atoms": 23, "contact_atoms_over_3.6_angstrom_from_the_semiconductors": 13, "structure_from_the_learned_potential": {"lattice_angstrom": [[0.0, 5.38, 0.0], [-6.212, 0.0, 0.0], [1.931, -1.788, 35.146]], "species": ["Pt", "Ge", "Ge", "Pt", "Ge", "Ge", "Pt", "Ge", "Ge", "N", "N", "N", "N", "Al", "Al", "Al", "Al", "N", "N", "N", "N", "Al", "Al", "Al", "Al", "N", "N", "N", "N", "Al", "Al", "Al", "Al", "N", "N", "N", "N", "Al", "Al", "Al", "Al", "N", "N", "N", "N", "Al", "Al", "Al", "Al", "N", "N", "N", "N", "Al", "Al", "Al", "Al", "N", "N", "N", "N", "Al", "Al", "Al", "Al", "N", "N", "N", "N", "Al", "Al", "Al", "Al", "N", "N", "N", "N", "Al", "Al", "Al", "Al", "Pt", "Pt", "Pt", "Ge", "Ge", "Ge", "Ge", "Pt", "Pt", "Ge", "Ge", "Ge", "Ge", "Pt"], "cartesian_positions_angstrom": [[-3.913, 1.34, -15.37], [0.007, 0.401, -15.375], [-1.618, 2.263, -15.366], [-0.808, 4.024, -13.734], [-4.692, 3.046, -13.663], [-3.13, 5.009, -13.66], [-3.908, 1.342, -12.124], [-0.011, 0.348, -12.131], [-1.587, 2.325, -12.099], [-0.02, -0.003, -10.253], [-3.133, 0.037, -10.23], [-4.629, 2.651, -10.219], [-1.524, 2.693, -10.219], [-4.636, 4.452, -9.737], [-1.599, 4.507, -9.705], [-6.162, 1.812, -9.622], [-3.107, 1.789, -9.602], [-4.669, 4.475, -7.795], [-1.558, 4.48, -7.791], [-6.212, 1.79, -7.745], [-3.092, 1.8, -7.72], [-3.115, 5.372, -7.186], [-0.002, 5.369, -7.181], [-4.655, 2.695, -7.169], [-1.546, 2.697, -7.156], [-3.108, 5.373, -5.279], [-4.66, 2.691, -5.269], [-0.002, -0.004, -5.278], [-1.549, 2.693, -5.263], [-4.66, 4.482, -4.68], [0.002, 1.79, -4.681], [-1.555, 4.484, -4.678], [-3.106, 1.79, -4.686], [-4.659, 4.483, -2.781], [0.0, 1.793, -2.781], [-1.553, 4.483, -2.781], [-3.106, 1.793, -2.781], [-3.106, 5.38, -2.193], [-4.659, 2.69, -2.193], [0.0, 0.0, -2.193], [-1.553, 2.69, -2.193], [-3.106, 5.38, -0.294], [-4.659, 2.69, -0.294], [0.0, 0.0, -0.294], [-1.553, 2.69, -0.294], [-4.659, 4.483, 0.294], [0.0, 1.793, 0.294], [-1.553, 4.483, 0.294], [-3.106, 1.793, 0.294], [-4.659, 4.483, 2.193], [0.0, 1.793, 2.193], [-1.553, 4.483, 2.193], [-3.106, 1.793, 2.193], [-3.106, 5.38, 2.781], [-4.659, 2.69, 2.781], [0.0, 0.0, 2.781], [-1.553, 2.69, 2.781], [-3.104, 5.379, 4.686], [-4.658, 2.69, 4.693], [-0.003, 0.002, 4.684], [-1.554, 2.69, 4.683], [-4.661, 4.49, 5.262], [-0.006, 1.795, 5.268], [-1.551, 4.479, 5.268], [-3.101, 1.79, 5.269], [-4.665, 4.501, 7.166], [-0.008, 1.802, 7.179], [-1.546, 4.473, 7.179], [-3.098, 1.783, 7.183], [-4.655, 2.704, 7.71], [-3.098, 5.36, 7.752], [-0.008, 0.013, 7.76], [-1.558, 2.69, 7.776], [-4.636, 2.728, 9.606], [-3.083, 5.319, 9.675], [-0.02, 0.053, 9.687], [-1.581, 2.668, 9.735], [-3.154, 1.734, 10.205], [-6.163, 1.863, 10.255], [-4.697, 4.514, 10.284], [-1.516, 4.464, 10.369], [-6.017, 3.473, 12.394], [-4.157, 0.973, 12.444], [-1.97, 4.904, 13.084], [-3.728, 3.303, 13.11], [-0.242, 1.15, 13.164], [-2.781, 1.217, 14.928], [-1.204, 3.231, 14.947], [-5.097, 2.233, 15.054], [-1.983, 4.923, 16.598], [-5.899, 0.472, 16.601], [-4.278, 3.99, 16.589], [-2.798, 1.299, 18.215], [-1.172, 3.168, 18.223], [-5.09, 2.236, 18.211]]}, "structure_relaxed_in_r2scan": {"lattice_angstrom": [[0.0, 5.38, 0.0], [-6.212, 0.0, 0.0], [1.933, -1.767, 35.123]], "species": ["Pt", "Ge", "Ge", "Pt", "Ge", "Ge", "Pt", "Ge", "Ge", "N", "N", "N", "N", "Al", "Al", "Al", "Al", "N", "N", "N", "N", "Al", "Al", "Al", "Al", "N", "N", "N", "N", "Al", "Al", "Al", "Al", "N", "N", "N", "N", "Al", "Al", "Al", "Al", "N", "N", "N", "N", "Al", "Al", "Al", "Al", "N", "N", "N", "N", "Al", "Al", "Al", "Al", "N", "N", "N", "N", "Al", "Al", "Al", "Al", "N", "N", "N", "N", "Al", "Al", "Al", "Al", "N", "N", "N", "N", "Al", "Al", "Al", "Al", "Pt", "Pt", "Pt", "Ge", "Ge", "Ge", "Ge", "Pt", "Pt", "Ge", "Ge", "Ge", "Ge", "Pt"], "cartesian_positions_angstrom": [[-3.921, 1.341, -15.308], [0.01, 0.405, -15.367], [-1.64, 2.278, -15.364], [-0.818, 4.03, -13.747], [-4.725, 3.07, -13.639], [-3.119, 4.99, -13.64], [-3.914, 1.344, -12.106], [-0.03, 0.347, -12.138], [-1.583, 2.344, -12.102], [-0.027, -0.005, -10.247], [-3.144, 0.052, -10.235], [-4.609, 2.642, -10.223], [-1.511, 2.701, -10.212], [-4.64, 4.451, -9.741], [-1.606, 4.512, -9.704], [-6.154, 1.809, -9.627], [-3.089, 1.795, -9.589], [-4.67, 4.476, -7.796], [-1.563, 4.484, -7.788], [-6.206, 1.791, -7.746], [-3.086, 1.801, -7.713], [-3.116, 5.372, -7.181], [-0.003, 5.37, -7.182], [-4.652, 2.698, -7.167], [-1.541, 2.701, -7.154], [-3.109, 5.376, -5.276], [-4.658, 2.693, -5.268], [-0.001, -0.002, -5.278], [-1.546, 2.696, -5.262], [-4.66, 4.483, -4.679], [0.003, 1.792, -4.681], [-1.554, 4.486, -4.678], [-3.104, 1.793, -4.686], [-4.659, 4.483, -2.781], [0.0, 1.793, -2.781], [-1.553, 4.483, -2.781], [-3.106, 1.793, -2.781], [-3.106, 5.38, -2.193], [-4.659, 2.69, -2.193], [0.0, 0.0, -2.193], [-1.553, 2.69, -2.193], [-3.106, 5.38, -0.294], [-4.659, 2.69, -0.294], [0.0, 0.0, -0.294], [-1.553, 2.69, -0.294], [-4.659, 4.483, 0.294], [0.0, 1.793, 0.294], [-1.553, 4.483, 0.294], [-3.106, 1.793, 0.294], [-4.659, 4.483, 2.193], [0.0, 1.793, 2.193], [-1.553, 4.483, 2.193], [-3.106, 1.793, 2.193], [-3.106, 5.38, 2.781], [-4.659, 2.69, 2.781], [0.0, 0.0, 2.781], [-1.553, 2.69, 2.781], [-3.104, 5.371, 4.683], [-4.66, 2.685, 4.691], [-0.004, -0.003, 4.682], [-1.556, 2.685, 4.681], [-4.663, 4.484, 5.265], [-0.008, 1.788, 5.269], [-1.552, 4.473, 5.272], [-3.103, 1.781, 5.268], [-4.668, 4.486, 7.166], [-0.014, 1.787, 7.173], [-1.548, 4.46, 7.179], [-3.102, 1.765, 7.173], [-4.658, 2.685, 7.711], [-3.1, 5.345, 7.765], [-0.01, 0.001, 7.769], [-1.566, 2.674, 7.78], [-4.639, 2.697, 9.583], [-3.088, 5.292, 9.677], [-0.016, 0.041, 9.69], [-1.591, 2.648, 9.711], [-3.159, 1.714, 10.226], [-6.173, 1.858, 10.253], [-4.701, 4.466, 10.265], [-1.51, 4.439, 10.359], [-6.054, 3.443, 12.374], [-4.048, 1.13, 12.497], [-1.948, 4.94, 13.073], [-3.802, 3.464, 13.212], [-0.156, 1.113, 13.211], [-2.767, 1.257, 14.948], [-1.207, 3.27, 14.955], [-5.1, 2.274, 15.073], [-1.985, 4.951, 16.633], [-5.922, 0.507, 16.588], [-4.265, 4.027, 16.586], [-2.795, 1.323, 18.242], [-1.184, 3.201, 18.246], [-5.094, 2.264, 18.214]]}}, {"contact_face": "(010)", "contact_strains_percent": [4.7, -6.6], "area_angstrom2": 33.4, "formula": "Al36Ge19N36Pt10", "electron_barrier_eV": 2.68, "hole_barrier_eV": 2.93, "interface_energy_J_per_m2": 1.59, "rough_electron_barrier_at_the_opposite_face_eV": 3.29, "k_mesh": [6, 6, 1], "largest_force_eV_per_angstrom": 0.028, "relaxation_settled": true, "thickest_mixed_layer_angstrom": 0.0, "contact_atoms": 29, "contact_atoms_over_3.6_angstrom_from_the_semiconductors": 20, "structure_from_the_learned_potential": {"lattice_angstrom": [[6.212, 0.0, 0.0], [-3.106, 5.38, 0.0], [-1.979, 0.045, 37.675]], "species": ["Ge", "Ge", "Ge", "Ge", "Pt", "Pt", "Ge", "Ge", "N", "N", "N", "N", "Al", "Al", "Al", "Al", "N", "N", "N", "N", "Al", "Al", "Al", "Al", "N", "N", "N", "N", "Al", "Al", "Al", "Al", "N", "N", "N", "N", "Al", "Al", "Al", "Al", "N", "N", "N", "N", "Al", "Al", "Al", "Al", "N", "N", "N", "N", "Al", "Al", "Al", "Al", "N", "N", "N", "N", "Al", "Al", "Al", "Al", "N", "N", "N", "N", "Al", "Al", "Al", "Al", "N", "N", "N", "N", "Al", "Al", "Al", "Al", "Pt", "Pt", "Ge", "Ge", "Ge", "Ge", "Ge", "Pt", "Pt", "Ge", "Ge", "Ge", "Ge", "Pt", "Pt", "Ge", "Ge", "Ge", "Ge", "Pt", "Pt"], "cartesian_positions_angstrom": [[1.543, 3.988, -14.912], [-1.547, 4.016, -14.918], [-0.015, 1.465, -13.56], [3.11, 1.477, -13.556], [1.541, 3.165, -12.573], [-1.55, 3.185, -12.578], [0.004, 5.01, -12.043], [3.098, 4.999, -12.045], [-1.553, 2.703, -10.294], [1.551, 2.7, -10.29], [0.001, 5.364, -10.186], [3.105, 5.362, -10.188], [3.107, 1.828, -9.729], [-0.002, 1.826, -9.73], [-1.553, 4.439, -9.605], [1.553, 4.438, -9.603], [3.105, 1.794, -7.801], [0.0, 1.794, -7.801], [1.552, 4.479, -7.74], [-1.553, 4.48, -7.74], [4.658, 2.676, -7.174], [1.553, 2.676, -7.173], [-0.0, 0.01, -7.164], [3.106, 0.01, -7.164], [0.0, 0.002, -5.273], [-1.553, 2.684, -5.278], [3.106, 0.002, -5.272], [1.552, 2.684, -5.276], [1.553, 4.481, -4.68], [3.106, 1.793, -4.674], [-1.553, 4.481, -4.68], [-0.001, 1.792, -4.674], [1.553, 4.483, -2.781], [3.106, 1.793, -2.781], [-1.553, 4.483, -2.781], [0.0, 1.793, -2.781], [0.0, 0.0, -2.193], [-1.553, 2.69, -2.193], [3.106, 0.0, -2.193], [1.553, 2.69, -2.193], [0.0, 0.0, -0.294], [-1.553, 2.69, -0.294], [3.106, 0.0, -0.294], [1.553, 2.69, -0.294], [1.553, 4.483, 0.294], [3.106, 1.793, 0.294], [-1.553, 4.483, 0.294], [0.0, 1.793, 0.294], [1.553, 4.483, 2.193], [3.106, 1.793, 2.193], [-1.553, 4.483, 2.193], [0.0, 1.793, 2.193], [0.0, 0.0, 2.781], [-1.553, 2.69, 2.781], [3.106, 0.0, 2.781], [1.553, 2.69, 2.781], [0.001, -0.002, 4.688], [-1.555, 2.692, 4.689], [3.104, 0.0, 4.684], [1.558, 2.692, 4.694], [1.548, 4.491, 5.265], [3.11, 1.787, 5.269], [-1.55, 4.485, 5.271], [-0.001, 1.793, 5.252], [0.002, 1.794, 7.148], [1.543, 4.5, 7.179], [3.115, 1.78, 7.189], [-1.55, 4.487, 7.194], [1.552, 2.695, 7.697], [-1.539, 2.685, 7.736], [6.208, 0.013, 7.736], [-0.005, 5.375, 7.796], [1.555, 2.703, 9.581], [-1.519, 2.678, 9.658], [6.202, 0.031, 9.65], [-0.021, 5.368, 9.812], [0.054, 1.809, 10.25], [3.091, 1.85, 10.237], [1.603, 4.451, 10.275], [-1.641, 4.446, 10.295], [2.96, 3.398, 12.372], [0.695, 2.027, 12.776], [4.542, 1.555, 12.707], [-1.692, 5.086, 13.078], [0.806, 4.591, 13.191], [2.714, 2.383, 14.74], [-0.452, 2.184, 15.044], [4.142, 0.396, 15.503], [1.247, 0.504, 15.528], [2.726, 4.179, 16.41], [-0.455, 4.109, 16.512], [4.184, 1.331, 17.873], [1.173, 1.375, 17.895], [-0.447, 3.104, 18.741], [2.7, 3.2, 18.709], [1.103, 4.911, 19.586], [-1.952, 4.94, 19.591], [-0.435, 2.228, 21.06], [2.687, 2.268, 21.035], [4.211, 0.454, 21.898], [1.146, 0.475, 21.901]]}, "structure_relaxed_in_r2scan": {"lattice_angstrom": [[6.212, 0.0, 0.0], [-3.106, 5.38, 0.0], [-1.972, -0.031, 37.716]], "species": ["Ge", "Ge", "Ge", "Ge", "Pt", "Pt", "Ge", "Ge", "N", "N", "N", "N", "Al", "Al", "Al", "Al", "N", "N", "N", "N", "Al", "Al", "Al", "Al", "N", "N", "N", "N", "Al", "Al", "Al", "Al", "N", "N", "N", "N", "Al", "Al", "Al", "Al", "N", "N", "N", "N", "Al", "Al", "Al", "Al", "N", "N", "N", "N", "Al", "Al", "Al", "Al", "N", "N", "N", "N", "Al", "Al", "Al", "Al", "N", "N", "N", "N", "Al", "Al", "Al", "Al", "N", "N", "N", "N", "Al", "Al", "Al", "Al", "Pt", "Pt", "Ge", "Ge", "Ge", "Ge", "Ge", "Pt", "Pt", "Ge", "Ge", "Ge", "Ge", "Pt", "Pt", "Ge", "Ge", "Ge", "Ge", "Pt", "Pt"], "cartesian_positions_angstrom": [[1.532, 4.028, -14.933], [-1.543, 4.091, -14.922], [-0.02, 1.496, -13.543], [3.12, 1.52, -13.544], [1.541, 3.199, -12.587], [-1.544, 3.241, -12.585], [0.013, 5.05, -12.04], [3.092, 5.031, -12.038], [-1.552, 2.7, -10.265], [1.552, 2.697, -10.264], [0.002, 5.366, -10.172], [3.104, 5.361, -10.173], [3.107, 1.828, -9.723], [-0.001, 1.826, -9.725], [-1.552, 4.438, -9.61], [1.552, 4.435, -9.604], [3.106, 1.792, -7.783], [-0.0, 1.791, -7.784], [1.553, 4.479, -7.728], [-1.553, 4.48, -7.731], [4.659, 2.676, -7.177], [1.553, 2.675, -7.177], [0.0, 0.008, -7.166], [3.106, 0.009, -7.166], [-0.0, 0.002, -5.266], [-1.553, 2.685, -5.271], [3.106, 0.002, -5.266], [1.553, 2.685, -5.271], [1.553, 4.481, -4.686], [3.106, 1.793, -4.68], [-1.553, 4.481, -4.686], [-0.0, 1.793, -4.68], [1.553, 4.483, -2.781], [3.106, 1.793, -2.781], [-1.553, 4.483, -2.781], [0.0, 1.793, -2.781], [0.0, 0.0, -2.193], [-1.553, 2.69, -2.193], [3.106, 0.0, -2.193], [1.553, 2.69, -2.193], [0.0, 0.0, -0.294], [-1.553, 2.69, -0.294], [3.106, 0.0, -0.294], [1.553, 2.69, -0.294], [1.553, 4.483, 0.294], [3.106, 1.793, 0.294], [-1.553, 4.483, 0.294], [0.0, 1.793, 0.294], [1.553, 4.483, 2.193], [3.106, 1.793, 2.193], [-1.553, 4.483, 2.193], [0.0, 1.793, 2.193], [0.0, 0.0, 2.781], [-1.553, 2.69, 2.781], [3.106, 0.0, 2.781], [1.553, 2.69, 2.781], [0.001, 0.0, 4.683], [-1.555, 2.695, 4.683], [3.103, 0.002, 4.679], [1.558, 2.695, 4.688], [1.548, 4.494, 5.269], [3.111, 1.789, 5.273], [-1.551, 4.488, 5.277], [-0.001, 1.796, 5.254], [0.0, 1.799, 7.142], [1.542, 4.504, 7.172], [3.116, 1.783, 7.182], [-1.552, 4.49, 7.19], [1.552, 2.699, 7.704], [-1.54, 2.688, 7.754], [6.205, 0.018, 7.75], [-0.006, 5.378, 7.817], [1.553, 2.707, 9.569], [-1.522, 2.677, 9.656], [6.196, 0.042, 9.644], [-0.024, 5.371, 9.795], [0.056, 1.817, 10.269], [3.083, 1.853, 10.252], [1.6, 4.452, 10.291], [-1.647, 4.45, 10.302], [2.948, 3.411, 12.374], [0.691, 2.061, 12.763], [4.53, 1.58, 12.76], [-1.687, 5.104, 13.046], [0.809, 4.614, 13.15], [2.688, 2.384, 14.748], [-0.42, 2.101, 15.053], [4.109, 0.389, 15.524], [1.288, 0.451, 15.561], [2.701, 4.174, 16.421], [-0.441, 4.018, 16.51], [4.161, 1.299, 17.896], [1.194, 1.347, 17.911], [-0.449, 3.031, 18.758], [2.702, 3.209, 18.742], [1.077, 4.872, 19.624], [-1.933, 4.918, 19.621], [-0.443, 2.179, 21.079], [2.702, 2.262, 21.076], [4.204, 0.415, 21.939], [1.159, 0.468, 21.928]]}}], "notes_on_the_results": {"notes": ["the search could add or remove atoms at the chemical potentials given, as if from a reservoir, and the interface energy includes what that gained; had the two crystals been their only source, with pure elements left over, the same cells would give 1.78 J/m², or less if those elements reacted in turn"]}, "run_times": ["structure search with the learned potential PET-MAD, 2 runs (95 to 101 atoms): 346 to 363 s each on 16 vCPUs (Intel Xeon).", "r²SCAN relaxation in our DFT code, 2 runs (95 to 101 atoms): 103 to 241 s each on 16 vCPUs (AMD EPYC, Intel Xeon).", "r²SCAN single point in our DFT code (95 atoms): 121 s on 16 vCPUs (AMD EPYC).", "r²SCAN single point in our DFT code (101 atoms): 108 s on 16 vCPUs (AMD EPYC)."]}